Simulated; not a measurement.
{"formula": "CaAl12O19", "space_group": "P6_3/mmc", "property": "dielectric response", "method": {"name": "r²SCAN perturbation theory, at 0 K", "program": "dft", "known_error": "In our tests against measurements, in r²SCAN, electronic permittivities of main-group and closed-shell compounds were typically 4% too high (65 crystals)."}, "notes": ["The indices and the reflectance, at normal incidence, hold well below the gap and above the vibrations, and the polarisability is by Clausius and Mossotti's relation. A single permittivity is a mean over directions, and the single index and the reflectance follow from the mean electronic permittivity. The principal indices are listed lowest first, and the birefringence is their spread.", "Tensors have x along a and y in the plane of a and b, and a Born tensor is that of the atom at its site's listed position, with a row for each direction of the field. An element's sites are numbered in the structure's order.", "The listed frequencies are harmonic, at Γ and transverse, with each degenerate set given once, and a negative one is imaginary. Stability away from Γ wasn't calculated.", "The remaining notes are on the crystal's structure and ground state.", "The gap in r²SCAN is typically 20 to 30% too narrow, by our tests."], "structure": {"cell": {"a": 5.562, "c": 21.818}, "sites": [["Ca", "2c", "1/3", "2/3", 0.25], ["Al", "2a", 0, 0, 0], ["Al", "2b", 0, 0, 0.25], ["Al", "4f", "1/3", "2/3", 0.5283], ["Al", "4f", "1/3", "2/3", 0.6912], ["Al", "12k", 0.1683, 0.3366, 0.1095], ["O", "4e", 0, 0, 0.1502], ["O", "4f", "1/3", "2/3", 0.0546], ["O", "6h", 0.8184, 0.6368, 0.25], ["O", "12k", 0.155, 0.31, 0.5523], ["O", "12k", 0.4966, 0.9932, 0.1494]], "relaxed_in": "r²SCAN", "starting_structure": "a calculated one from the Materials Project"}, "values": {"static_permittivity": null, "electronic_permittivity": 3.08, "ionic_permittivity": null, "refractive_index": 1.76, "principal_refractive_indices": [1.753, 1.757, 1.757], "birefringence": 0.004, "reflectance_below_the_gap": 0.075, "electronic_polarisability_Å3_per_formula_unit": 28.6, "static_permittivity_tensor": null, "electronic_permittivity_tensor": [[3.09, 0, 0], [0, 3.09, 0], [0, 0, 3.07]], "born_charges_e": [{"site": "Ca", "mean": 2.59, "tensor": [[2.54, 0, 0], [0, 2.54, 0], [0, 0, 2.7]]}, {"site": "Al1", "mean": 2.88, "tensor": [[2.8, 0, 0], [0, 2.8, 0], [0, 0, 3.03]]}, {"site": "Al2", "mean": 2.86, "tensor": [[2.6, 0, 0], [0, 2.6, 0], [0, 0, 3.39]]}, {"site": "Al3", "mean": 2.9, "tensor": [[2.88, 0, 0], [0, 2.88, 0], [0, 0, 2.95]]}, {"site": "Al4", "mean": 3.05, "tensor": [[3.04, 0, 0], [0, 3.04, 0], [0, 0, 3.07]]}, {"site": "Al5", "mean": 2.87, "tensor": [[2.86, 0, 0], [0, 3.05, 0.04], [0, 0.07, 2.69]]}, {"site": "O1", "mean": -1.92, "tensor": [[-1.82, 0, 0], [0, -1.82, 0], [0, 0, -2.1]]}, {"site": "O2", "mean": -2.01, "tensor": [[-1.86, 0, 0], [0, -1.86, 0], [0, 0, -2.31]]}, {"site": "O3", "mean": -2.0, "tensor": [[-1.7, 0, 0], [0, -2.43, 0], [0, 0, -1.88]]}, {"site": "O4", "mean": -1.98, "tensor": [[-1.85, 0, 0], [0, -2.17, 0.11], [0, 0.1, -1.93]]}, {"site": "O5", "mean": -1.95, "tensor": [[-1.93, 0, 0], [0, -2.04, -0.27], [0, -0.32, -1.88]]}], "infrared_active_frequencies_cm-1": [-88, 86, 143, 188, 235, 288, 324, 334, 349, 370, 392, 446, 456, 465, 468, 502, 533, 556, 586, 598, 617, 678, 694, 699, 703, 740, 758, 784, 788, 847], "permittivity_that_each_adds": null, "other_optical_frequencies_cm-1": [-63, 72, 78, 102, 135, 138, 142, 144, 155, 210, 223, 233, 242, 246, 258, 260, 272, 274, 274, 284, 318, 319, 323, 324, 325, 336, 336, 337, 338, 341, 346, 347, 348, 358, 374, 389, 394, 394, 397, 436, 440, 444, 446, 447, 448, 456, 464, 476, 493, 516, 526, 531, 540, 550, 556, 568, 577, 578, 598, 601, 602, 613, 621, 625, 639, 640, 640, 641, 641, 644, 667, 667, 668, 685, 685, 688, 692, 694, 697, 697, 698, 736, 741, 746, 766, 766, 784, 787, 805, 807, 832, 837, 852, 872, 876, 891], "highest_polar_longitudinal_frequency_cm-1": 926}, "measured": ["Measured: refractive index 1.7 (single crystal, approximate, 1-2% Nd)."], "ground_state": {"method": "r²SCAN", "program": "dft", "energy_above_hull_meV_per_atom": 2, "magnetic_order": "none"}, "notes_on_the_results": {"notes": ["The static permittivity is too unsure to count as a result. A vibration at Γ is imaginary, at 88i cm⁻¹, so in r²SCAN the crystal would distort, unless zero-point motion or heat holds it. The ions' response holds only at a minimum. Moving the atoms along the vibration at 88i cm⁻¹ would lower the space group to P6_3mc. From the electrons and the real vibrations alone, the static permittivity would be 15.6 in the plane of a and b and 16.7 along c, with a mean of 16.0.", "The lowest optical vibration's kinetic energy is 79% Al and 15% Ca, and the highest one's 58% O and 42% Al.", "By site, the lowest vibration's kinetic energy is 78% Al2 and 15% Ca.", "The structure's symmetry forbids piezoelectricity."]}, "run_times": {"this_property": ["r²SCAN DFPT Γ-point phonons, permittivity and Born charges with their ground state (64 atoms, 32 k-points, 32-point k-mesh for the field's response in a reduced basis): 4.7 min on one H100 GPU."]}}